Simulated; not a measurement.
{"formula": "CaSeO4", "space_group": "P2_1/c", "property": "band gap", "method": {"name": "HSE06, without phonons or spin–orbit coupling, but for the values that name the coupling", "program": "dft"}, "notes": ["The remaining notes are on the crystal's structure and ground state.", "A real form can lie above another if it is made at high pressure or temperature. DFT can also misrank two forms, as r²SCAN puts rutile above anatase, and hcp Co above bcc."], "caution": "The crystal's structure or ground state is in some doubt; see the notes after the results.", "structure": {"cell": {"a": 6.691, "b": 7.088, "c": 8.316, "beta": 127.12}, "sites": [["Ca", "4e", 0.1876, 0.149, 0.2788], ["Se", "4e", 0.3107, 0.6621, 0.195], ["O", "4e", 0.1197, 0.6546, 0.607], ["O", "4e", 0.1772, 0.5008, 0.2438], ["O", "4e", 0.3432, 0.6018, 0.0208], ["O", "4e", 0.3993, 0.2095, 0.1131]], "relaxed_in": "r²SCAN", "starting_structure": "a calculated one from the Materials Project"}, "values": {"band_gap_eV": 5.85, "gap_type": "direct", "valence_top_at": "Γ", "conduction_bottom_at": "Γ", "least_direct_gap_eV": 5.85, "band_gap_with_spin_orbit_eV": 5.85}, "ground_state": {"method": "r²SCAN", "program": "dft", "energy_above_hull_meV_per_atom": 8, "band_gap_eV": 4.54, "magnetic_order": "none"}, "notes_on_the_results": {"notes": ["Spin–orbit coupling doesn't change the gap in r²SCAN on this structure, and so is taken not to change HSE06's.", "The remaining notes are on the crystal's structure and ground state.", "The crystal lies 8 meV per atom above another structure of this formula, one from the Materials Project in space group Cmce."], "on_the_method": {"known_error": "In our tests on crystals other than halides to which it gave 4 to 6 eV, HSE06 missed 14 measured band gaps by 0.4 eV on average, nearly always too narrow, and 28 edges of absorption by as much, either way."}}, "run_times": {"this_property": ["HSE06 single point with band energies (24 atoms, 3×3×3 k-mesh, bands at 8 k-points): 38 s on 16 vCPUs (AMD EPYC).", "r²SCAN+SOC single point with band energies (24 atoms, 36 k-points, with a search for the band edges over many further k-points): 22 s on 16 vCPUs (AMD EPYC).", "Together these used 16 vCPU-minutes.", "Of these, the runs added for a study of the band edges with spin–orbit coupling (methods run: r²SCAN+SOC) used 5.9 vCPU-minutes.", "A calculation may also rest on runs that weren't added for it."]}}